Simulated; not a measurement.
{"formula": "C8H14", "space_group": "P2_1/c", "property": "spin–orbit splittings at the band edges", "method": {"name": "r²SCAN with spin–orbit coupling", "program": "dft", "known_error": "In our tests on 11 semiconductors with no atom heavier than tellurium, r²SCAN's split-off energies were typically 5% under the measured ones (in Carrier and Wei, arXiv:cond-mat/0403409), while its gaps are usually too narrow, and its spin splittings have had only one test against measurement (Sakano et al., arXiv:1205.3005)."}, "notes": ["The bands, and so the gap, were made self-consistent with spin–orbit coupling, with no atom moved.", "The crystal has an inversion, which with time reversal keeps every level twofold, so no band's spins are split.", "Coordinates of k are in the reciprocal axes of the conventional cell.", "The remaining notes are on the crystal's structure and ground state.", "In a crystal of molecules, the gap in r²SCAN+rVV10 was typically 35 to 45% narrower than by G₀W₀ in our tests."], "values": {"r²SCAN_gap_without_the_coupling_eV": 4.9, "r²SCAN_gap_with_the_coupling_eV": 4.9, "valence_top_at": "near k = (0.5, 0.46, 0)", "conduction_bottom_at": "near k = (0.33, 0, −0.42)", "valence_spin_splitting_meV": 0, "valence_spin_splitting_coefficient_α_eV_Å": 0, "conduction_spin_splitting_meV": 0, "conduction_spin_splitting_coefficient_α_eV_Å": 0}, "structure": {"cell": {"a": 9.213, "b": 4.808, "c": 8.303, "beta": 100.3}, "sites": [["C", "4e", 0.0401, 0.067, 0.4375], ["C", "4e", 0.1947, 0.5533, 0.9418], ["C", "4e", 0.2743, 0.0898, 0.3238], ["C", "4e", 0.3941, 0.2456, 0.3672], ["H", "4e", 0.0256, 0.5419, 0.1855], ["H", "4e", 0.0491, 0.2082, 0.9601], ["H", "4e", 0.1849, 0.7761, 0.913], ["H", "4e", 0.2269, 0.0665, 0.1944], ["H", "4e", 0.2587, 0.536, 0.066], ["H", "4e", 0.4441, 0.2299, 0.9951], ["H", "4e", 0.4478, 0.1489, 0.7783]], "relaxed_in": "r²SCAN+rVV10", "starting_structure": "a measured one from the Crystallography Open Database"}, "ground_state": {"method": "r²SCAN+rVV10", "program": "dft", "energy_above_hull_meV_per_atom": 130, "magnetic_order": "none"}, "notes_on_the_results": {"notes": ["Without the coupling, neither edge is a threefold level that lies clear of the other bands, so no split-off energy is given.", "The remaining notes are on the crystal's structure and ground state.", "Its volume ends 9% smaller than in the measured structure from which it began. The calculation leaves out thermal and zero-point expansion."]}, "run_times": {"this_property": ["r²SCAN single point (44 atoms, 32 k-points): 9 s on 4 vCPUs (Intel Xeon).", "r²SCAN single point (44 atoms, 100 k-points): 7 s on 16 vCPUs (AMD EPYC).", "r²SCAN single point with band energies, 3 runs (44 atoms, 32 k-points): from 6 s (bands at 49 k-points) to 8 s (bands at 86 k-points) on 16 vCPUs (AMD EPYC), summing to 21 s.", "r²SCAN+SOC single point with band energies (44 atoms, 32 k-points, with a search for the band edges over many further k-points): 11 s on 16 vCPUs (AMD EPYC).", "Together these used 11 vCPU-minutes."]}}